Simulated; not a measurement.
{"formula": "NaBaFe4As4", "space_group": "Cmmm", "property": "orbital make-up of the electronic states", "method": {"name": "r²SCAN, with Löwdin's projections of the states", "program": "our DFT code", "known_error": "In our tests on 61 crystals, our DFT code and VASP agreed within 0.05 eV on a centre and 1 point on a share nine times in ten, but another choice of orbitals often changes a share by 10 to 60% of itself, and typically moves a centre by 0.1 eV, or by 0.3 for an early metal's d and 0.7 for a metal's p."}, "notes": ["Our DFT code projects the states on free atoms' orbitals, made orthogonal by Löwdin's method, and our own script averages over energy, so counts and shares are approximate.", "A shell's centre is the mean energy of the middle 80% of its filled states, over all its element's atoms, and its marks are the means around their 10% and 90% points. Its count includes its share of the bonds, so a formally empty shell has one too.", "Energies are from the Fermi level, and states are counted down to −12 eV, or −17 for Ba 5p, As 4s and As 4p. A shell may have gaps between its marks, so its centre is a mean and needn't be a level. Weight in a distant band can pull a mark far out, and the centre too.", "Densities of states are of both spins, and are converged to about 5%, except beside narrow peaks and in dips. Those at the Fermi level are averaged over about 0.1 eV, so beside a steep edge they take in its tail.", "The rest of the states lies in shells that aren't named, such as most elements' outer s, or in no orbital, as between the atoms. Most metals' empty p shells aren't projected on, so their neighbours' counts and shares take in part of that weight.", "The empty d shell of Ba is projected on for the shares, and not for the counts.", "The d shell of Ba is wide enough to take in part of the neighbours' states, so its weight at the Fermi level can be too high.", "These states are calculated without spin–orbit coupling, which would split Ba 5p.", "The remaining notes are on the crystal's structure and ground state.", "In square sheets of Fe in tetrahedra, r²SCAN gives moments that are too large, and often a gap. Real crystals with such sheets are mostly metals, with smaller moments or, as in FeSe and LiFeAs, no magnetic order.", "r²SCAN can give a metal moments that are too large, or that the real one lacks, and can choose the wrong order."], "values": {"filled_shells": {"Ba 5p": {"electrons_per_atom": 6.0, "centre_eV": -14.05, "lower_mark_eV": -14.2, "upper_mark_eV": -13.0}, "Fe 3d": {"electrons_per_atom": 6.6, "centre_eV": -3.34, "lower_mark_eV": -5.0, "upper_mark_eV": -1.1}, "As 4s": {"electrons_per_atom": 1.7, "centre_eV": -11.46, "lower_mark_eV": -12.4, "upper_mark_eV": -7.6}, "As 4p": {"electrons_per_atom": 4.3, "centre_eV": -3.41, "lower_mark_eV": -5.3, "upper_mark_eV": -1.3}}, "states_at_the_fermi_level_per_eV_per_atom": 0.44, "mean_states_per_eV_per_atom_in_ranges_from_the_fermi_level": {"−1.5 to 0 eV": 0.49, "−0.3 to 0 eV": 0.24, "0 to 0.3 eV": 0.44, "0 to 1.5 eV": 0.9}, "shares_at_the_fermi_level_percent": {"Fe 3d": 77, "As 4p": 9, "Ba 5d": 6, "As 4s": 1, "the rest": 7}, "states_at_the_fermi_level_per_eV_per_atom_of_its_element": {"Ba 5d": 0.26, "Fe 3d": 0.85, "As 4s": 0.012, "As 4p": 0.095}}, "structure": {"cell": {"a": 5.694, "b": 13.47, "c": 5.379}, "sites": [["Na", "2a", 0, 0, 0], ["Ba", "2c", 0.5, 0, 0.5], ["Fe", "8m", 0.25, 0.25, 0.2636], ["As", "4i", 0, 0.3526, 0], ["As", "4j", 0, 0.138, 0.5]], "relaxed_in": "r²SCAN", "starting_structure": "a calculated one from the Materials Project"}, "ground_state": {"method": "r²SCAN", "program": "our DFT code", "energy_above_hull_meV_per_atom": 0, "magnetic_order": "antiferromagnetic"}, "notes_on_the_results": {"notes": ["Within 1.5 eV of the Fermi level the density of states, per eV and atom and averaged over about 0.1 eV, is highest (1.49) at +1.15 eV. It stays above half of that from +0.53 to +1.43 eV. Within 1.5 eV of the Fermi level it is lowest (0.18) at −0.25 eV."]}, "run_times": {"this_property": ["Our DFT code, r²SCAN single point with density of states, 2 runs (20 atoms, 196 k-points, 1,014-point k-mesh for the density of states, spin-polarised): 74 s to 4.1 min each on 16 vCPUs.", "Of these, the runs added for the analysis of the shells (methods run: r²SCAN) used 20 vCPU-minutes.", "Of these, the runs added for the analysis of the Fermi level (methods run: r²SCAN) used 66 vCPU-minutes.", "A calculation may also rest on runs that weren't added for it."]}}